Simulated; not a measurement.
{"formula": "Mg3ZnO4", "space_group": "Pmmm", "property": "point defect", "of": {"defect": "Mg on Zn's site"}, "method": {"name": "r²SCAN supercell at one k-point, searched from several starting structures in PBEsol, corrected for its size, and set against HSE06's band edges", "program": "VASP 6.6.1, with our DFT code for the band edges and the permittivity, and pydefect 0.10.1 for the correction"}, "notes": ["Charges from +2 to −2 were calculated, in a supercell of 96 atoms whose images lie 10.3 Å apart. There, at one mean-value k-point, away from Γ, VASP relaxed 16 defect structures with PBEsol, and then, with r²SCAN, the best at each charge that the defect held. A relaxation stops, often at its first step in the second functional, once it is predicted to gain under 4 meV more in the first or 8 meV in the second, and that gain is counted. One that runs out of steps may have up to 50 meV left. The size correction (after Kumagai and Oba) uses a static permittivity of 11.9 to 13.0 by axis.", "O₂ is taken as no richer than at 1000 K and 1 bar, and all else is at 0 K.", "An electron that might trap itself beside it wasn't sought. Only the nearest neighbours are listed, so longer bonds may be left out. HSE06 often makes so wide a gap too narrow, by a few tenths of an eV or, in the widest, by over 2 eV, so levels may lie further from one edge or both than is given, and one just inside the true gap may be missed. The edges' error also passes into the formation energies of charged states, and of those with a shallow or localised carrier.", "The remaining notes are on the crystal's structure and ground state.", "The gap in r²SCAN is typically 20 to 30% too narrow, by our tests."], "caution": "Some of these results are doubtful; see the notes after them.", "values": {"host_band_gap_eV": 4.88, "stable_charges": [0], "transition_levels": [], "formation_energy_with_fermi_level_at_valence_band_top_eV": {"0": -0.29}, "formation_energy_with_fermi_level_in_mid_gap_eV": -0.29, "growth_for_these_energies": {"favours_the_defect": "most", "chemical_potentials_from_elements_at_0_K_eV": {"Mg": -2.67, "Zn": 0.0}, "in_equilibrium_with": ["the phases into which the crystal would decompose, in its place", "solid MgO from the Materials Project", "solid ZnO from the Materials Project"]}}, "structure": {"cell": {"a": 2.988, "b": 4.219, "c": 5.968}, "sites": [["Mg", "1a", 0, 0, 0], ["Mg", "2t", 0.5, 0.5, 0.2501], ["Zn", "1c", 0, 0, 0.5], ["O", "1e", 0, 0.5, 0], ["O", "1g", 0, 0.5, 0.5], ["O", "2s", 0.5, 0, 0.2447]], "relaxed_in": "r²SCAN", "starting_structure": "a calculated one from the Alexandria database"}, "ground_state": {"method": "r²SCAN", "program": "our DFT code", "energy_above_hull_meV_per_atom": 23, "magnetic_order": "none"}, "notes_on_the_results": {"notes": ["Its formation energy is below zero at every Fermi level, so either the crystal takes up this defect in bulk, or a competing phase that would limit it isn't listed.", "Aligned by the mean electrostatic potential, HSE06's valence-band top lies 0.97 eV below r²SCAN's, and its conduction-band bottom 0.17 eV above r²SCAN's, whose gap is 3.74 eV with the supercell's settings. Unless it is said below, a deep level stays put while those edges move, so its depth changes by that edge's shift.", "At a charge of 0, it has 6 O at 2.08 to 2.11 Å, where Zn had 6 O at 2.13 Å. At a charge of +1 the defect has the localised hole. 26% of its orbital is on one Zn, with 46% in all on four O nearby. The Zn's 6 bonds to O, of 2.11 to 2.14 Å, change by between −0.10 and +0.01 Å.", "These energies put the crystal 23 meV per atom above its competing phases of other formulas, which is within the functional's error, so it is taken as level with them, which narrows the chemical potentials' range or fixes them.", "The following capture's numbers are only for information, and aren't settled, since the energy of one of its two charges isn't. At a charge of +1 the defect can capture an electron from the conduction-band bottom, which frees 4.54 eV. The atoms then move, by 1.0 amu^½ Å in mass-weighted distance, and give 0.68 eV to phonons, so the emission peaks at 3.85 eV. Of that relaxation, 0.33 eV is the correction for the cell's size, mostly for the ions' polarisation beyond it. The motion and its forces are only those within the cell. By the forces that set off that motion, the phonons' mean energy is 70 meV, and so the Huang–Rhys factor is 9.8. That makes the band 0.51 eV wide at half its height in the cold, and 0.55 eV at 300 K. The two states' parabolas cross 5.4 eV up, which is the classical barrier to capture without light. Any error in HSE06's gap passes into these energies.", "A hole traps itself beside it by 0.34 eV, and in the perfect crystal by 0.35 eV, so the defect hardly binds it, and the energy and levels at a charge of +1 aren't counted.", "These numbers aren't settled, and are only for information. With the Fermi level at the valence-band top, the formation energy came out at 1.68 eV at a charge of +2 and −0.64 eV at +1. A localised carrier's energy is from an orbital of the distorted cell without it, and moves with its band edge from r²SCAN to HSE06. Counted from the valence-band top, the runs put the level (+1/0) at 0.34 eV.", "Another form of this crystal is 1 meV per atom lower, so this one may be unstable to a distortion that this supercell can't hold."], "on_the_method": {"known_error": "This sort of defect wasn't checked systematically, but donors' levels deeper than 0.1 eV were 0.4 eV from measured ones on average, and anion vacancies' 0.6 eV; formation energies were 0.5 eV off for Schottky and Frenkel pairs, nearly all in halides, and a like calculation of neutral oxygen vacancies was 0.8 eV off."}}, "run_times": {"this_property": ["Our DFT code, r²SCAN single point (8 atoms, 120 k-points): 6 s on 4 vCPUs (AMD EPYC).", "Our DFT code, HSE06 single point with band energies (8 atoms, 108 k-points, bands at 4 k-points): 30 s on 16 vCPUs (AMD EPYC).", "Our DFT code, r²SCAN single point with band energies (8 atoms, 256 k-points, bands at 4 k-points): 6 s on 4 vCPUs (AMD EPYC).", "Our DFT code, r²SCAN DFPT Γ-point phonons, permittivity and Born charges with their ground state (8 atoms, 120 k-points, further k-points of its own for the field's response): 13 s on 16 vCPUs (AMD EPYC).", "pydefect, finite-size charge corrections, 19 runs: 2 to 4 s each on 4 vCPUs, summing to 43 s.", "Its runs, timed or not, include those on the perfect crystal, and any on an element, but not those behind its hull of competing phases."]}}